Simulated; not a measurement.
{"formula": "SrGa2As2", "space_group": "P2/m", "property": "self-trapping of a carrier as a small polaron", "of": {"carrier": "hole"}, "method": {"name": "r²SCAN supercell at one k-point, searched from several distortions in PBEsol, with the carrier's self-interaction avoided by taking its energy from an orbital of the distorted, neutral cell and its forces from a run with a twentieth of it", "program": "VASP 6.6.1, with our DFT code for the permittivities", "known_error": "In 34 cases in oxides and halides, of which only three were free holes, it agreed with measurement on whether a carrier traps itself."}, "notes": ["Only a few of the crystal's bonds and sites were distorted, so a trap elsewhere isn't ruled out."], "structure": {"cell": {"a": 9.621, "b": 4.056, "c": 12.559, "beta": 95.84}, "sites": [["Sr", "1a", 0, 0, 0], ["Sr", "1g", 0.5, 0, 0.5], ["Sr", "2n", 0.2011, 0.5, 0.2758], ["Ga", "2m", 0.1077, 0, 0.5633], ["Ga", "2m", 0.4, 0, 0.0533], ["Ga", "2n", 0.196, 0.5, 0.8238], ["Ga", "2n", 0.3932, 0.5, 0.7198], ["As", "2m", 0.0522, 0, 0.7576], ["As", "2m", 0.4504, 0, 0.2536], ["As", "2n", 0.244, 0.5, 0.0236], ["As", "2n", 0.2594, 0.5, 0.5343]], "relaxed_in": "r²SCAN", "starting_structure": "a calculated one from the Materials Project"}, "values": {"trapping_energy_eV": 0.0}, "ground_state": {"method": "r²SCAN", "program": "our DFT code", "energy_above_hull_meV_per_atom": 0, "magnetic_order": "none"}, "notes_on_the_results": {"notes": ["The supercell has 60 atoms, and its images lie 9.6 Å apart. In that cell, at one mean-value k-point, away from Γ, VASP relaxed seven starting distortions with PBEsol, in which none bound the hole, and then the likeliest of them with r²SCAN. In r²SCAN, at that k-point, the undistorted cell's highest filled orbital is 55% on As, 37% on Ga and 8% on Sr, counting only what lies within spheres about the atoms.", "No self-trapped hole was found. From the likeliest starting structure it spread too far to count as localised in both functionals, even when the forces that it exerts on the atoms were artificially increased. So the trapping energy is given as 0. A large polaron, wider than the cell, isn't ruled out.", "A starting distortion around a single atom was calculated for Ga and As, and for no other element. A lower state may have been missed, since the starting structures covered two of the four sites of Ga and one of the four sites of As.", "The remaining notes are on the crystal's structure and ground state.", "At its size, the gap in r²SCAN is typically 20 to 40% too narrow, by our tests, and can be under half the real one."]}, "run_times": {"this_property": ["Our DFT code, r²SCAN single point (20 atoms, 24 k-points): 19 s on 4 vCPUs (Intel Xeon 6975P-C).", "Our DFT code, r²SCAN DFPT Γ-point phonons, permittivity and Born charges with their ground state (20 atoms, 84 k-points, further k-points of its own for the field's response): 9.8 min on 16 vCPUs (AMD EPYC).", "pydefect, finite-size charge corrections: 2 s on 4 vCPUs (Intel Xeon)."]}}